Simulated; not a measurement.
{"formula": "KLaP2S6", "space_group": "P2_1/c", "property": "band gap", "method": {"name": "HSE06, without phonons or spin–orbit coupling, but for the values that name the coupling", "program": "dft", "known_error": "In our tests on 150 semiconductors to which it gave 1 to 4 eV, HSE06 missed the measured gap by 0.3 eV on average, and was up to about 1 eV too narrow in ionic ones."}, "notes": ["HSE06's band edges were sought on its k-mesh, at points where the ground state's bands lie at or near their edges, and where its own levels pointed to a narrower gap. So a place that symmetry doesn't fix is usually taken from those bands, and is only rough.", "Coordinates of k are in the reciprocal axes of the conventional cell."], "values": {"band_gap_eV": 3.95, "gap_type": "indirect", "valence_top_at": "near k = (0.23, 0.35, −0.38)", "conduction_bottom_at": "Γ", "least_direct_gap_eV": 3.99, "least_direct_gap_at": "Γ", "band_gap_with_spin_orbit_eV": 3.95}, "structure": {"cell": {"a": 12.103, "b": 7.608, "c": 11.451, "beta": 109.74}, "sites": [["K", "4e", 0.1293, 0.0949, 0.3736], ["La", "4e", 0.3505, 0.607, 0.5965], ["P", "4e", 0.2097, 0.6179, 0.2658], ["P", "4e", 0.3286, 0.1, 0.754], ["S", "4e", 0.1145, 0.5239, 0.3645], ["S", "4e", 0.1297, 0.7011, 0.0904], ["S", "4e", 0.2255, 0.2147, 0.1443], ["S", "4e", 0.323, 0.6932, 0.8604], ["S", "4e", 0.4099, 0.1833, 0.931], ["S", "4e", 0.4452, 0.5171, 0.1846]], "relaxed_in": "r²SCAN", "starting_structure": "a measured one from the Crystallography Open Database"}, "ground_state": {"method": "r²SCAN", "program": "dft", "energy_above_hull_meV_per_atom": 0, "band_gap_eV": 3.14, "magnetic_order": "none"}, "notes_on_the_results": {"notes": ["Spin–orbit coupling doesn't change the gap in r²SCAN on this structure, and so is taken not to change HSE06's."]}, "run_times": {"this_property": ["HSE06 single point with band energies (40 atoms, 9 k-points, bands at 10 k-points): 48 s on 32 vCPUs (AMD EPYC).", "r²SCAN+SOC single point with band energies (40 atoms, 12 k-points, with a search for the band edges over many further k-points): 55 s on 16 vCPUs (AMD EPYC).", "Together these used 40 vCPU-minutes.", "Of these, the runs added for a study of the band edges with spin–orbit coupling (methods run: r²SCAN+SOC) used 15 vCPU-minutes.", "A calculation may also rest on runs that weren't added for it."]}}